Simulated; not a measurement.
{"formula": "La2IrIn8", "space_group": "P4/mmm", "property": "surface energy and work function", "of": {"face": "(1 0 0)", "terminations": ["5 In, with La2IrIn3 at 2.36 Å beneath it as cut", "La2IrIn3, with 5 In at 2.36 Å beneath it as cut"]}, "method": {"name": "r²SCAN on a slab", "program": "dft", "known_error": "In our r²SCAN tests, work functions were 0.2 eV too low on average and up to 0.7 (37 faces of 16 crystals), and five elements' mean surface energies within 21% of measurement; compounds' are untested."}, "notes": ["The surface stress is rough: in our test on one face of a metal, it went from 0.8 to 1.9 N/m with the mesh and the thickness.", "The cut breaks 17.0 In–In (3.32 to 3.38 Å), 13.6 La–In (3.31 to 3.39 Å) and 3.4 Ir–In (2.78 Å) bonds per nm², for the two new faces together.", "The slab's two sides differ, so its energy and stress are their means, and any pair of numbers is in the order of the terminations.", "The slab is bare and stoichiometric. A learned potential (PET-OMat) chose its cut and starting positions, from which r²SCAN relaxed it, with its middle held. A reconstruction may have been missed, and no other thickness was tried.", "The values leave out spin–orbit coupling."], "values": {"mean_surface_energy_J_per_m2": 0.9, "work_function_eV": [4.2, 3.41], "mean_tensile_surface_stress_averaged_over_directions_N_per_m": 1.3, "outer_atoms_move_out_from_slab_middle_A": [{"In": 0.03}, {"La": 0.04, "Ir": -0.19, "In": {"least": -0.19, "greatest": 0.15}}]}, "structure": {"cell": {"a": 4.728, "c": 12.422}, "sites": [["La", "2g", 0, 0, 0.3045], ["Ir", "1a", 0, 0, 0], ["In", "2e", 0, 0.5, 0.5], ["In", "2h", 0.5, 0.5, 0.3053], ["In", "4i", 0, 0.5, 0.1181]], "relaxed_in": "r²SCAN", "starting_structure": "a measured one from the Crystallography Open Database", "slab": {"atoms": 33, "thickness_A": 14.2, "surface_cell": {"a": 4.73, "b": 12.42, "gamma": 90.0}}}, "ground_state": {"method": "r²SCAN", "program": "dft", "energy_above_hull_meV_per_atom": 2, "magnetic_order": "none"}, "run_times": {"this_property": ["The learned potential PET-OMat, first guess at the structure, which DFT may not use (11 atoms): 11 s on 4 vCPUs (AMD EPYC).", "The learned potential PET-OMat, screening and relaxations of candidate slabs, 3 runs (at most 112 atoms): from 31 s (1 face) to 3.5 min (13 faces) on 16 vCPUs, summing to 4.5 min.", "r²SCAN relaxation in a fixed cell, 3 runs (cell with vacuum): from 9 s (11 atoms, 64 k-points, 5 steps) to 2.3 min (44 atoms, 18 k-points, 6 steps) on 16 vCPUs (AMD EPYC), summing to 3.3 min.", "r²SCAN single point, 5 runs: from 16 s (11 atoms, 864 k-points) to 94 s (11 atoms, 900 k-points) on 16 vCPUs (AMD EPYC), summing to 4.3 min.", "r²SCAN single point (11 atoms, 144 k-points, cell with vacuum): 27 s on 4 vCPUs (AMD EPYC).", "Together these used 3.3 vCPU-hours.", "These runs were for 3 cuts of its faces together."]}}